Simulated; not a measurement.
{"formula": "SrIrIn3", "space_group": "Imma", "property": "electric field gradients and quadrupole couplings", "method": {"name": "r²SCAN", "program": "dft", "known_error": "These runs use's own PAW data, which differ from the ground state's."}, "notes": ["The gradients are for atoms at rest. Vzz is the tensor's principal value of largest size. A coupling is the size of eQVzz/h, for the isotope's tabulated quadrupole moment Q (Stone, IAEA, INDC(NDS)-0833, 2021). A site's number counts its element's sites in the structure's order.", "Spin–orbit coupling is left out, which can move the gradients at and beside Ir and In. In our tests it moved some heavy elements' by next to nothing, and Bi's in Bi₂Se₃ by over half.", "At Sr, In1 and In2, a coarser mesh of k-points may change the gradient by up to a quarter, or by 0.04 × 10²¹ V/m² where it is small."], "caution": "Some of these results are doubtful; see the notes after them.", "values": {"sites": {"Sr": {"Vzz_1e21_V_per_m2": 2.18, "asymmetry": 0.83, "isotope": "87Sr", "quadrupole_coupling_size_MHz": 16.1, "highest_NQR_line_MHz": 2.53}, "Ir": {"Vzz_1e21_V_per_m2": -2.69, "asymmetry": 0.24, "Vzz_axis": "towards a neighbouring In", "isotope": "191Ir", "quadrupole_coupling_size_MHz": 53.0, "highest_NQR_line_MHz": 26.8}, "In1": {"Vzz_1e21_V_per_m2": -27.2, "asymmetry": 0.06, "isotope": "115In", "quadrupole_coupling_size_MHz": 509, "highest_NQR_line_MHz": 84.7}, "In2": {"Vzz_1e21_V_per_m2": -31.7, "asymmetry": 0.33, "isotope": "115In", "quadrupole_coupling_size_MHz": 592, "highest_NQR_line_MHz": 97.8}}}, "structure": {"cell": {"a": 7.189, "b": 10.349, "c": 7.35}, "sites": [["Sr", "4e", 0, 0.25, 0.4222], ["Ir", "4a", 0, 0, 0], ["In", "4e", 0, 0.25, 0.9387], ["In", "8g", 0.25, 0.5317, 0.25]], "relaxed_in": "r²SCAN", "starting_structure": "a guess, made by putting other elements into a known structure and scaling its cell"}, "ground_state": {"method": "r²SCAN", "program": "dft", "energy_above_hull_meV_per_atom": 139, "magnetic_order": "none"}, "notes_on_the_results": {"notes": ["By Löwdin's projections in the DFT code, Ir's d orbitals hold 8.25 electrons, and dxy + dx²−y² − (dxz + dyz)/2 − dz² is −0.04, with z along the axis of Vzz. These counts move charge from anions to cations, so they compare only between sites with like neighbours, and to about 0.03 electron. A positive imbalance makes Vzz more positive, but uneven p orbitals, which aren't counted, often outweigh it.", "The gradient at Ir is less sure than the known error says.", "Where the asymmetry is near 1, Vzz's sign and axis say little.", "The remaining notes are on the crystal's structure and ground state.", "Another structure of this formula, one from Alexandria in space group Pnma, lies 120 meV per atom below the crystal."]}, "run_times": {"this_property": ["r²SCAN single point with electric field gradients (10 atoms, 1,536 k-points): 59 s on 4 vCPUs (Intel Xeon).", "r²SCAN single point with electric field gradients on a coarser k-mesh as a check (10 atoms, 9×9×9 k-mesh): 38 s on 4 vCPUs (Intel Xeon).", "r²SCAN single point (10 atoms, 7×7×7 k-mesh): 51 s on 4 vCPUs (Intel Xeon).", "Together these used 9.9 vCPU-minutes."]}}